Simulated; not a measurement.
{"property": "capture of carriers at a defect's level", "host": "Hf₀.₅Zr₀.₅O₂ in hafnia's polar orthorhombic form, with Hf and Zr in alternate (001) planes", "formula": "HfZrO4", "space_group": "Pc", "defect": "C on a site of O next to Y on a site of Zr", "symbol": "C_O–Y_Zr", "level": "(-1/-2)", "lies_on": "site 3 of O's 4 kinds (2 Hf and 2 Zr at a mean 2.19 Å in the crystal)", "method": "Every value is calculated by DFT, and not measured, in our plane-wave PAW DFT code. Each is under its method's name: the screened hybrid HSE06; DD-r²SCAN, which is r²SCAN with a share of 1/ε∞ = 0.205 of unscreened exact exchange; the middle-range hybrid HISS; or plain r²SCAN, whose gap is too narrow. The cell has 144 sites, on r²SCAN's lattice, with one mean-value k-point and smooth cutoffs centred on 510 eV (HSE06 and HISS) and 540 eV (DD-r²SCAN and r²SCAN). Each charge's start came from a search of many sites, shapes and spins in r²SCAN and HSE06, on an earlier build. HSE06 relaxed those starts. To find two states that a downhill path joins, one charge's structure is then given the other charge and relaxed. Each method relaxed both states at those spins, and followed each along the line through the minima, with closed shells kept unpolarised. Lower electronic states were searched for at both minima's structures, and not at the other points. The points take a looser SCF tolerance than the default, which moved a test's energy by under 0.2 meV. Where the carrier leaves its orbital on the defect, the difference of the two curves is extended as a straight line. Levels have Kumagai and Oba's correction (Phys. Rev. B 89, 195205), and count from that method's own band edges. The ions beyond the cell are added, as a second vibration that a point charge displaces, to the relaxation energies, Huang–Rhys factors, light, barriers and cross-sections. Cross-sections follow Alkauskas, Yan and Van de Walle (Phys. Rev. B 90, 075202), on each method's anharmonic curves. All take HSE06's electron–phonon coupling with the bands within 26 meV of the edge, uncorrected for the cell's charge, and a point charge's Sommerfeld factor at HSE06's harmonic mean mass. That analysis is by our own code. There is no spin–orbit coupling, dispersion term, vibrational entropy or narrowing of the gap by vibrations.", "lab_check": {"result": "This kind missed most of the marks that were set before it was compared with measurements. Only its levels passed. The figures are HSE06's, mostly for Si, Ge and GaN, and no gate oxide or silicon nitride was checked.", "levels": "Passed in HSE06 and DD-r²SCAN, and missed in the other two. 55 of 57 were found, and missed by 0.13 eV on average (10% of the gap), and by up to 0.67. DD-r²SCAN's missed by 0.13, HISS's by 0.18 and r²SCAN's by 0.28. Differences within a host missed by 0.14 eV, which is 90% of their mean size, though those over 0.2 eV had the right sign in 93% of pairs. The only three in oxides (Ga₂O₃ and ZnO) were all about 0.4 eV too shallow (34 to 71% of their depth). HSE06's gaps of GaN and AlN are 8% too narrow, and the other hybrids' 5 to 16% too wide. Oxides' gaps may be further off.", "relaxation_energies": "Missed. 20 were too large by 0.17 eV on average (53% of the measured mean), as an offset and not a factor, and the other hybrids' were larger still. In GaN about 0.07 eV of that comes from how the measured ones are defined. Changes within a host were good to 28%, and those over 0.1 eV had the right sign in 96% of pairs. Ten phonon energies were 37% too low, largely as they leave out the ions beyond the cell.", "light": "Missed. All 16 energies were too low, by 0.45 eV on average (17%; DD-r²SCAN's missed by 12% and HISS's by 11%) and by up to 1.3 in ZnO, though changes over 0.2 eV within a host all had the right sign. Ten widths in GaN were within 11% on average, but their order was unreliable.", "cross_sections": "Missed badly. 30 of 44 got a value. The 16 that release under three times their relaxation energy were off by a median factor of 10, and by up to 10⁵. The other 14 were off by a median factor of about 6,000, and by up to 10¹⁰ or more, nearly all too low, as were all 7 at attractive centres.", "barriers": "Missed. The cross-sections' own had a value for only 11, which missed by 0.02 eV on average, or as much as their size. Of the 16 classical barriers on the curves, 8 were under 0.1 eV, and the rest were 0.12 to 2.3 eV. So a high barrier or a small cross-section here doesn't show that the real capture is slow."}, "known_error": "A random sample, of 69 levels of 25 defects, was repeated in HSE06 in a cell about twice as large, at one k-point. In gaps over 2 eV the levels moved by 0.3% of the gap on average, the relaxation energies by 1.5% of their mean and the barriers by 5% of theirs. In narrower gaps those were 1.3%, 7% and 27%, the last mostly in a few cases. Cross-sections typically moved under twofold, but at worst by over 10⁵ (in Ge). By the later, fuller set of those repeats, about one in nine distances between the minima, and one in seven Huang–Rhys factors, moved by 10% or more. Searching 26 crossings in all coordinates changed their barriers by about 20% of their mean, and lowered 5 by over 0.1 eV. In a small cell, VASP's HSE06 repeated 172 sums of the two relaxation energies to 0.3% of their mean in the wider gaps, and to 0.5% in the narrower. In one more it ended in another electronic state, and was 55% higher. A barrier that rests on an extended curve is rough. Searching 61 defects again, with three times the random moves, found a lower state at 7 of their 183 stable charges (4%).", "definitions": "Q is the mass-weighted distance along the straight line from the higher charge's minimum (x = 0) to the lower's (x = 1). A charge's relaxation energy is its energy at the other's structure above its own minimum. Its phonon energy is from the cell's curvature along Q about that minimum, and its Huang–Rhys factor counts the phonons in its relaxation. A barrier on the curves is the least classical energy at which the two states meet, with the carrier at its band's edge. Tunnelling or a crossing off the line can make a real activation energy far lower, and a repulsive centre's field adds to it. Marcus's is (released − λ)²/4λ, for the mean relaxation energy λ, where the two are within twofold. A capture is inverted if it releases more than the final charge's relaxation energy. Light's energies are vertical ones, between the level and that band's edge. They're given where they lie in the gap and both charges keep the carrier on the defect, and don't show that it glows. A width is at half height, for a Gaussian. It takes one vibration along the line for all those in the cell, and so is narrower than they would give wherever soft and stiff ones both take part. A cross-section is for direct capture by many phonons alone, into one final structure, and is the coefficient over √(3kT/m), with the density-of-states mass. It leaves out capture through excited or hydrogen-like states, other vibrations, Auger capture and light, so a real one can be far larger. The carrier is taken to be in its band, though many oxides trap holes by themselves. A host's atom between the sites, with an empty site beside it, has sometimes just swung aside by about 1 Å, with its bonds whole. A small v is a vacancy.", "notes_with_values_in_HSE06_unless_they_name_another_method": ["In this host HSE06 traps a hole with no defect, about 0.35 eV from its band's edge. So a defect binds one only by as much as its level is deeper than that.", "Some of these results are doubtful; see the notes after them."], "band_gap_eV": {"HSE06": 5.62, "DD-r²SCAN": 6.33, "HISS": 6.49, "r²SCAN": 4.47}, "level_above_valence_band_eV": {"HSE06": 3.62, "DD-r²SCAN": 3.81, "HISS": 4.15, "r²SCAN": 2.68}, "distance_between_the_minima_u½Å": {"HSE06": 5.39, "DD-r²SCAN": 5.4, "HISS": 5.37, "r²SCAN": 5.47}, "longest_move_of_an_atom_Å": {"HSE06": 0.5, "DD-r²SCAN": 0.5, "HISS": 0.5, "r²SCAN": 0.5}, "part_of_each_relaxation_energy_from_ions_beyond_the_cell_eV": 0.29, "states": [{"charge": -1, "net_spin_μB": 0, "structure_in_HSE06": "One C lies 0.63 Å from a 4-fold site of O, with 1 O at 1.56 Å, 1 Zr at 2.11 Å, 2 Hf at 2.11 to 2.32 Å and 1 Y at 2.44 Å. One Y lies on a 7-fold site of Zr, with 7 O at 2.22 to 2.93 Å and 1 C at 2.44 Å. Those two atoms are 2.44 Å apart.", "relaxation_energy_eV": {"HSE06": 2.11, "DD-r²SCAN": 2.09, "HISS": 2.19, "r²SCAN": 1.85}, "phonon_energy_meV": {"HSE06": 39, "DD-r²SCAN": 38, "HISS": 41, "r²SCAN": 35}, "Huang_Rhys_factor": {"HSE06": 50.0, "DD-r²SCAN": 50.0, "HISS": 50.0, "r²SCAN": 48.0}}, {"charge": -2, "net_spin_μB": 1, "structure_in_HSE06": "One C lies on a 4-fold site of O, with 2 Hf at 2.14 to 2.18 Å, 1 Zr at 2.15 Å, 1 Y at 2.25 Å and 4 O at 2.44 to 2.72 Å. One Y lies on a 7-fold site of Zr, with 6 O at 2.18 to 2.39 Å and 1 C at 2.25 Å. Those two atoms are 2.25 Å apart.", "relaxation_is_a_rough_one_from_an_extended_curve_in": "HSE06, DD-r²SCAN, HISS and r²SCAN", "relaxation_energy_eV": {"HSE06": 2.96, "DD-r²SCAN": 3.2, "HISS": 3.36, "r²SCAN": 2.78}, "phonon_energy_meV": {"HSE06": 30, "DD-r²SCAN": 31, "HISS": 32, "r²SCAN": 29}, "Huang_Rhys_factor": {"HSE06": 92.0, "DD-r²SCAN": 98.0, "HISS": 100.0, "r²SCAN": 90.0}}], "electron_capture": {"reaction": "C_O–Y_Zr(-1) + e⁻ → C_O–Y_Zr(-2)", "centre": "repulsive", "energy_released_eV": {"HSE06": 2.0, "DD-r²SCAN": 2.52, "HISS": 2.34, "r²SCAN": 1.79}, "barrier_rests_on_an_extended_curve_in": "HSE06, DD-r²SCAN and HISS", "barrier_on_the_curves_eV": {"DD-r²SCAN": 0.06}, "Marcus's_barrier_eV": {"HSE06": 0.03, "DD-r²SCAN": 0.0, "HISS": 0.02, "r²SCAN": 0.03}, "absorbed_light_that_frees_the_carrier_eV": {"HSE06": 4.11, "DD-r²SCAN": 4.61, "HISS": 4.53, "r²SCAN": 3.63}, "direct_multiphonon_cross_section_at_300_K_cm²": {"HSE06": 1.2e-18, "DD-r²SCAN": 1.4e-17, "HISS": 1.6e-18, "r²SCAN": 7.2e-19}, "its_range_among_the_hybrids_in_decades": 1.1, "in_HSE06": {"coupling_eV_per_u½Å": 0.011, "coupling_taken_at": "C_O–Y_Zr(-2)", "Sommerfeld_factor_at_300_K": 0.015, "coefficient_at_300_K_cm³_per_s": 1e-11, "cross_section_cm²": {"150 K": 4.7e-20, "450 K": 5.7e-18}, "its_activation_energy_near_300_K_eV": 0.11}}, "hole_capture": {"reaction": "C_O–Y_Zr(-2) + h⁺ → C_O–Y_Zr(-1)", "centre": "attractive", "energy_released_eV": {"HSE06": 3.62, "DD-r²SCAN": 3.81, "HISS": 4.15, "r²SCAN": 2.68}, "barrier_on_the_curves_eV": {"HSE06": "not found, as the level stops moving", "DD-r²SCAN": "not found, as the level stops moving", "HISS": "not found, as the level stops moving"}, "Marcus's_barrier_eV": {"HSE06": 0.12, "DD-r²SCAN": 0.13, "HISS": 0.17, "r²SCAN": 0.01}, "emitted_light_eV": {"HSE06": 1.51, "DD-r²SCAN": 1.72, "HISS": 1.96, "r²SCAN": 0.83}, "its_width_at_0_K_eV": {"HSE06": 0.47, "DD-r²SCAN": 0.47, "HISS": 0.47, "r²SCAN": 0.44}, "doubts_on_the_cross_section": "In r²SCAN the curves cross close to the minimum at which the coupling was taken, where a coupling that is linear in the move vanishes, so the cross-section may be off tenfold or more, mostly by being too small. An attractive centre often captures much faster through its hydrogen-like states.", "direct_multiphonon_cross_section_at_300_K_cm²": {"r²SCAN": 4.2e-18}, "in_HSE06": {"coupling_eV_per_u½Å": 0.0083, "coupling_taken_at": "C_O–Y_Zr(-2)", "Sommerfeld_factor_at_300_K": 18.0}}, "agreement_between_methods": {"the_level_lies": {"in the gap's upper half": "HSE06, DD-r²SCAN, HISS and r²SCAN"}, "the_electron's_capture_is": {"not inverted": "HSE06, DD-r²SCAN, HISS and r²SCAN"}, "the_hole's_capture_is": {"inverted": "HSE06, DD-r²SCAN, HISS and r²SCAN"}, "range_of_λ_among_the_hybrids_as_percent_of_its_mean": 9}, "atoms_in_HSE06": {"orbital_that_takes_the_carrier": "By Löwdin's projections at x = 0.4 and one k-point, which can make like atoms differ, it has 40% on C1 (mostly p), 18% on O1 (mostly p), 9% on Y1 (mostly d) and 7% on Hf2 (mostly d), and 2% on the half of the atoms that is furthest from the defect.", "bonds_and_near_distances_that_change_most_Å_from_-1_to_-2": ["O1–C1 1.565 → 2.437", "O1–Hf3 2.314 → 2.001", "Hf1–O11 2.893 → 3.188", "O10–Y1 2.929 → 3.220", "C1–Y1 2.441 → 2.253", "Hf2–C1 2.319 → 2.176"], "columns": "atom | place at x = 0, in Å from the defect's middle | move to x = 1, in Å | moments at x = 0 and 1, in μB | Bader charges likewise", "nearest_atoms": ["C1 | 0.72 0.74 0.64 | -0.08 -0.48 -0.08 | 0.00 0.53 | -1.09 -1.57", "Y1 | -0.72 -0.74 -0.64 | -0.10 -0.08 -0.12 | 0.00 0.12 | 2.25 2.20", "O1 | 1.23 2.15 1.10 | -0.01 0.43 -0.05 | 0.00 0.08 | -1.23 -1.36", "Zr1 | 1.90 1.51 -0.94 | -0.11 -0.02 0.15 | 0.00 0.04 | 2.57 2.61", "Hf1 | -0.75 1.59 1.90 | 0.19 -0.06 -0.12 | 0.00 0.05 | 2.62 2.63", "O2 | 0.08 -2.58 -1.58 | -0.01 -0.05 0.02 | 0.00 0.00 | -1.38 -1.39", "O3 | -1.46 -1.83 1.22 | -0.02 -0.06 -0.06 | 0.00 0.01 | -1.39 -1.39", "O4 | -1.93 0.62 -2.06 | -0.04 0.01 -0.04 | 0.00 0.00 | -1.41 -1.41", "Hf2 | 2.15 -0.72 1.73 | -0.01 -0.06 0.01 | 0.00 0.05 | 2.69 2.66", "O5 | -2.21 0.56 0.60 | 0.02 0.00 -0.04 | 0.00 0.00 | -1.39 -1.39", "O6 | 0.81 0.21 -2.14 | -0.03 0.03 -0.02 | 0.00 0.01 | -1.39 -1.39", "O7 | -2.62 -1.86 -1.54 | -0.06 -0.02 -0.04 | 0.00 0.01 | -1.37 -1.37", "O8 | 0.71 0.12 3.14 | 0.05 0.05 -0.01 | 0.00 0.01 | -1.37 -1.37", "O9 | 3.32 0.56 0.42 | -0.03 0.03 0.06 | 0.00 0.01 | -1.38 -1.39", "O10 | 1.15 -2.35 0.94 | 0.08 -0.18 0.10 | 0.00 0.02 | -1.40 -1.39", "Hf3 | 2.15 4.17 1.76 | -0.03 0.05 -0.01 | 0.00 0.01 | 2.78 2.76", "O11 | -2.58 3.16 3.49 | -0.03 0.05 0.06 | 0.00 0.00 | -1.39 -1.38"]}, "curves_in_HSE06": {"columns": "x | Q in u½Å | the cell's energy in eV above its own minimum, of C_O–Y_Zr(-1) | of C_O–Y_Zr(-2). Brackets mark a point that the curve leaves out, as one charge's electrons are changing their state there or before it, and a dash one that wasn't obtained.", "points": ["-0.50 | -2.70 | 2.675 | (4.834)", "-0.40 | -2.17 | 1.461 | (3.622)", "-0.29 | -1.57 | 0.636 | (2.801)", "-0.20 | -1.10 | 0.274 | (2.442)", "0.00 | 0.00 | 0.000 | (2.175)", "0.20 | 1.08 | 0.154 | 1.834", "0.40 | 2.16 | 0.489 | 1.086", "0.60 | 3.24 | 0.899 | 0.488", "0.80 | 4.31 | 1.342 | 0.124", "1.00 | 5.39 | 1.821 | 0.000", "1.21 | 6.55 | 2.364 | 0.148", "1.43 | 7.70 | (3.015) | 0.611", "1.64 | 8.85 | – | 1.388", "1.88 | 10.15 | – | 2.639"]}, "host_crystal": {"primitive_cell_Å": ["0.0000 5.0511 0.0000", "-0.0077 0.0000 5.0781", "5.2654 0.0000 -0.0080"], "supercell_matrix": [[-2, 1, -1], [1, -2, -1], [-1, -2, 1]], "nearest_image_Å": 12.5, "means_over_directions_in_r²SCAN": {"optical_permittivity": 4.88, "static_permittivity": 23.6, "mean_longitudinal_optical_phonon_meV": 83}, "masses_of_one_band_and_valley_in_HSE06": {"electron": {"density_of_states": 1.8, "harmonic_mean": 1.8}, "hole": {"density_of_states": 2.5, "harmonic_mean": 1.7}}}, "notes_on_the_results": {"notes_with_values_in_HSE06_unless_they_name_another_method": ["At the other charge's structure C_O–Y_Zr(-1) has a lower electronic state than the one whose values are given: by 0.48 eV in HSE06 (net spin 2 μB), 0.66 eV in DD-r²SCAN (net spin 2 μB), 0.64 eV in HISS (net spin 2 μB) and 0.48 eV in r²SCAN (net spin 2 μB).", "This C_O–Y_Zr(-2) lies 0.17 eV above the lowest that was found at that charge, and so is metastable. The level between the two charges' lowest states is at 3.45 eV from the valence band's edge.", "In the search for starts this pair at -2 lay above its separated parts at every Fermi level, so there it isn't bound, and would last only while they can't move.", "In HSE06, DD-r²SCAN and HISS the level stops moving along the line before it reaches the valence band. An excited state, which an extended curve may follow, or other motions could still take it there, so this doesn't show that holes are captured slowly."]}, "run_times": ["HSE06 relaxation and search for lower electronic states in our DFT code, 4 runs (144 atoms): 30 to 50 s each on one H100.", "HSE06 in our DFT code: both charges' relaxations, the points of both curves, and the searches for lower electronic states (144 atoms): 317 s on one H100.", "HSE06 relaxation of the perfect supercell, and band edges in the primitive cell, in our DFT code (144 atoms): 24 s on one H200.", "HSE06 electron–phonon couplings with the band edges in our DFT code (144 atoms): 110 s on one H100.", "DD-r²SCAN in our DFT code: both charges' relaxations, the points of both curves, and the searches for lower electronic states (144 atoms): 402 s on one H100.", "DD-r²SCAN relaxation of the perfect supercell, and band edges in the primitive cell, in our DFT code (144 atoms): 24 s on one H200.", "HISS in our DFT code: both charges' relaxations, the points of both curves, and the searches for lower electronic states (144 atoms): 703 s on one H100.", "HISS relaxation of the perfect supercell, and band edges in the primitive cell, in our DFT code (144 atoms): 34 s on one H200.", "r²SCAN in our DFT code: both charges' relaxations, the points of both curves, and the searches for lower electronic states (144 atoms): 1,489 s on 32 vCPUs (Intel Xeon 6975P-C).", "r²SCAN relaxation of the perfect supercell, and band edges in the primitive cell, in our DFT code (144 atoms): 17 s on 32 vCPUs (AMD EPYC)."]}